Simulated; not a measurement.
{"formula": "SrCaZnP2", "space_group": "Cmc2_1", "property": "point defect", "of": {"defect": "Sr vacancy"}, "method": {"name": "HSE06 supercell at one k-point, with the atoms held where r²SCAN left them after a search in PBEsol, and corrected for its size", "program": "VASP 6.6.1, with our DFT code for the band gap and the permittivities, and pydefect 0.10.1 for the correction"}, "notes": ["Charges from +4 to −2 were calculated, in a supercell of 50 atoms whose images lie 11.0 Å apart. There, at one mean-value k-point, away from Γ, VASP relaxed 28 defect structures with PBEsol, and then, with r²SCAN, the best at each charge that the defect held. A relaxation stops, often at its first step in the second functional, once it is predicted to gain under 4 meV more in the first or 8 meV in the second, and that gain is counted. One that runs out of steps may have up to 50 meV left. The size correction (after Kumagai and Oba) uses a static permittivity of 15.1 to 17.3 by axis."], "caution": "Some of these results are doubtful; see the notes after them.", "structure": {"cell": {"a": 4.075, "b": 16.369, "c": 7.348}, "sites": [["Sr", "4a", 0, 0.0315, 0], ["Ca", "4a", 0, 0.2065, 0.33], ["Zn", "4a", 0, 0.3789, 0.1061], ["P", "4a", 0, 0.171, 0.7285], ["P", "4a", 0, 0.4235, 0.7988]], "relaxed_in": "r²SCAN", "starting_structure": "a calculated one, made by putting other elements into a structure from the Materials Project or the Crystallography Open Database and relaxing it with the learned potential PET-OMat"}, "values": {"host_band_gap_eV": 1.0, "stable_charges": null, "transition_levels": [{"charges": "+2/0", "above_valence_band_eV": null, "below_conduction_band_eV": null}, {"charges": "0/-2", "above_valence_band_eV": 0.29, "below_conduction_band_eV": 0.71}]}, "ground_state": {"method": "r²SCAN", "program": "our DFT code", "energy_above_hull_meV_per_atom": 62, "magnetic_order": "none"}, "notes_on_the_results": {"notes": ["VASP then ran HSE06 on four of the defect's structures and on the perfect cell, with the atoms held. Those are the states that were stable in r²SCAN or might become so, and the hybrid hasn't tested any other charge. The valence-band top is the perfect cell's highest level, moved by r²SCAN's step from its k-point to the true top, and the gap of 1.0 eV is HSE06's by our DFT code.", "As the Fermi level rises through the gap, the defect's charge seems to go from +2 to 0, then −2. (+2/0) isn't settled: at a charge of +1, its electron might trap itself in so polar a crystal, and no distortion that would trap it was calculated. Whatever that state's energy, the charges +2 and 0 cross 0.04 eV above the valence-band top and 0.97 eV below the conduction-band bottom. The charge of 0 may not be stable at all, since the state at a charge of +1 may lie lower. (0/−2) lies 0.29 eV above the valence-band top and 0.71 eV below the conduction-band bottom. It takes more than one electron at once (negative U), and there the charge −1 lies 0.21 eV higher by a hydrogen-like estimate.", "Counting from the valence-band top, the study from r²SCAN's energies, in the same gap, has (0/−2) at 0.20 eV.", "At a charge of −2, its 5 nearest P (at first 3.03 to 3.08 Å away) move about 0.1 Å outwards, and its 2 nearest Zn (at first 3.32 Å away) move about 0.1 Å inwards. At a charge of 0, one Ca atom nearby moves 2.9 Å, into the empty site, and then has 5 P at 2.82 to 2.98 Å, and two P have formed a bond of 2.33 Å. At a charge of +2, one P atom nearby moves 2.5 Å, into the empty site, and then has 2 P at 2.28 Å and 1 Zn at 2.65 Å.", "At a charge of +4 and +2 at least one starting structure didn't settle, or rearranged the whole cell, and is left out. At a charge of 0 or above, the vacancy's holes can bond the anions around it in many ways. So further starting structures brought those anions together, or moved one towards the empty site. The most promising new structures, if any, were also relaxed in r²SCAN, and count where it finds them clearly lower. A still lower one isn't ruled out.", "At a charge of 0 it has in effect become Ca on Sr's site beside a vacancy of Ca. At a charge of +2 it has in effect become P on Sr's site beside a vacancy of P. No barrier to that change was calculated, so a plain vacancy may persist, with other levels. Only the nearest neighbours are listed, so longer bonds may be left out.", "The remaining notes are on the crystal's structure and ground state.", "The crystal lies 62 meV per atom above another structure of this formula, one from OQMD in space group Cmc2_1 too but with its atoms arranged differently.", "At its size, the gap in r²SCAN is typically 20 to 40% too narrow, by our tests, and can be under half the real one."], "on_the_method": {"known_error": "This sort of defect wasn't checked systematically, but donors' levels deeper than 0.1 eV were 0.3 eV from measured ones on average, and anion vacancies' 0.5 eV."}}, "run_times": {"this_property": ["Our DFT code, r²SCAN single point (10 atoms, 48 k-points): 10 s on 4 vCPUs (AMD EPYC).", "Our DFT code, HSE06 single point with band energies (10 atoms, 80 k-points, bands at 2 k-points): 1.7 min on 16 vCPUs (AMD EPYC).", "Our DFT code, r²SCAN single point with band energies (10 atoms, 80 k-points, bands at 4 k-points): 14 s on 4 vCPUs (AMD EPYC).", "Our DFT code, r²SCAN DFPT Γ-point phonons, permittivity and Born charges with their ground state (10 atoms, 120 k-points, 630-point k-mesh for the density and further k-points of its own for the field's response): 1.8 min on 16 vCPUs (AMD EPYC).", "pydefect, finite-size charge corrections, 30 runs: 1 to 5 s each on 4 vCPUs, summing to 67 s.", "Its runs, timed or not, include those on the perfect crystal, and the semilocal search for the defect's structures."]}}